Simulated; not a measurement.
{"material": "amorphous Hf₀.₉Lu₀.₁O₁.₉₅ on monolayer MoTe₂", "family": "amorphous insulators on monolayer channels", "design": {"channel": "MoTe2", "host": "Hf", "guest": "Lu", "share": 0.1, "nitrogen": 0}, "what": "one periodic stack of amorphous Hf₀.₉Lu₀.₁O₁.₉₅ and monolayer MoTe₂, with two interfaces", "formula": "Hf41Lu4Mo12H8O92Te24", "method": "A stack is periodic, with one perfect trigonal prismatic sheet of 12 formula units between the two faces of a film of the insulator. The film was melted and quenched alone by the learned potential PET-MAD, with every mass set to 25 u, and four hydrogens on each face, which extra anions balance (two H₂O in an oxide). Restraints kept it within 21 Å, the anions apart, and each hydrogen on an anion near its face. That potential, with D3's dispersion, laid the sheet on the film and set the stack's height. Then r²SCAN+rVV10 relaxed its atoms for up to about eight steps at Γ, and r²SCAN at one other k-point lined up the sheet and the film's middle by the potentials at their atoms. The insulator's edges are medians over 6 cells of the glass alone, which PET-MAD quenched and r²SCAN relaxed. They are from PBE0 with 1/ε∞ of exact exchange, in one snapshot of PET-MAD's zero-point and 300 K vibrations. The sheet is cut from the 2H crystal, as r²SCAN+rVV10 relaxes that. Its edges are the free sheet's in HSE06, each moved as spin–orbit coupling moves r²SCAN's. The code is our DFT code, but for the crystal, the spin–orbit shifts and the glass's ε∞, which are VASP's.", "check_against_measurements": {"summary": "This method failed its check, against 20 barriers for holes by photoemission on MoS₂ and WS₂ of one or more layers. A change of insulator was 1.31 eV off (root mean square), where 0.5 was allowed and predicting no change gives 1.28. The values were 1.0 eV off, and the worst, one each of TiO₂ and ZnO, 2.5 eV. Three changes of channel on silica were 0.95 eV off, against 0.57. Six conduction edges by internal photoemission were from 0.4 eV too low to 1.4 eV too high. These figures are from before hydrogen was tethered to the anions in the melt. The channel's gap, which the barrier for electrons subtracts, is unchecked, as are the density, the permittivity and the bonds.", "properties": {}}, "caveats": ["The barriers rest on the dipoles of the film's faces, which the potential and the assumed amount of hydrogen set, and the standard errors leave that out. The potential feels no long-range field, and nothing keeps a film unpolarised. So a stack's barriers are for the film's middle, between faces whose own can differ by 2 eV. An insulator that is grown on a sheet may meet it quite differently, and its screening of the sheet's gap isn't included.", "A stack has a gap if r²SCAN gives it over 0.3 eV at its one k-point. The others are averaged in, and the mean is unsound if they are the majority.", "By our own rule, a cell is partly crystallised if its cations' strongest Bragg peak is over half a perfect crystal's. Glassy ones have 0.15 to 0.4 of it, and some lie between.", "The hybrid's gaps of these glasses can miss those of real films by about 2 eV either way. Silica's is 9.9 eV against a measured 8.9 (Afanas'ev and Stesmans, 2000).", "The quick quench leaves defects in some films, such as molecules of water, or silicon with under four anions."], "this_stack": {"electron_barrier_ev": 1.529, "hole_barrier_ev": 3.29, "r2scan_gap_at_one_k_point_ev": 1.518}, "mean_of_all_stacks": {"electron_barrier_ev": 1.745, "hole_barrier_ev": 3.071, "percent_with_a_gap": 100.0}, "partly_crystallised": false, "strongest_bragg_peak_of_the_cations": 0.232, "closest_pair_across_without_hydrogen": {"atoms": "Te–O", "angstrom": 3.19}, "hydrogens_on_no_anion": 0, "oxygens_with_two_or_more_hydrogens": 0, "quench_ps": 14.1, "structure_from_learned_potential": {"lattice_angstrom": [[12.271, 0.0, 0.0], [-6.135, 10.627, 0.0], [0.0, 0.0, 24.2]], "sites_fractional": [["Mo", 0.1909, 0.6738, 0.078], ["Te", 0.8608, 0.3419, 0.0054], ["Te", 0.858, 0.3392, 0.1521], ["Mo", 0.3577, 0.0068, 0.0776], ["Te", 0.0239, 0.6739, 0.0037], ["Te", 0.0249, 0.6741, 0.1528], ["Mo", 0.1909, 0.1727, 0.0782], ["Te", 0.8581, 0.8398, 0.0036], ["Te", 0.857, 0.8403, 0.1522], ["Mo", 0.3574, 0.5059, 0.0779], ["Te", 0.0259, 0.1751, 0.0045], ["Te", 0.0234, 0.172, 0.1526], ["Mo", 0.5233, 0.8394, 0.0758], ["Te", 0.1909, 0.5064, 0.0039], ["Te", 0.1923, 0.5077, 0.1528], ["Mo", 0.5247, 0.3399, 0.0778], ["Te", 0.1906, 0.0065, 0.0037], ["Te", 0.1921, 0.007, 0.1526], ["Mo", 0.6914, 0.6733, 0.0778], ["Te", 0.3574, 0.339, 0.0037], ["Te", 0.3576, 0.3384, 0.1518], ["Mo", 0.8576, 0.0066, 0.0774], ["Te", 0.5241, 0.6712, 0.0031], ["Te", 0.5248, 0.6754, 0.1508], ["Mo", 0.6916, 0.1732, 0.0772], ["Te", 0.3561, 0.8398, 0.0026], ["Te", 0.3591, 0.8406, 0.1512], ["Mo", 0.8583, 0.5076, 0.0788], ["Te", 0.5246, 0.1732, 0.0037], ["Te", 0.5259, 0.1734, 0.1514], ["Mo", 0.0247, 0.8406, 0.0784], ["Te", 0.6918, 0.5062, 0.0038], ["Te", 0.6902, 0.5063, 0.1528], ["Mo", 0.0262, 0.3409, 0.0789], ["Te", 0.6916, 0.0067, 0.0025], ["Te", 0.6885, 0.0042, 0.1499], ["Hf", 0.1085, 0.3364, 0.3747], ["O", 0.1004, 0.4559, 0.5437], ["O", 0.1064, 0.9267, 0.7562], ["O", 0.8319, 0.4264, 0.5363], ["O", 0.0638, 0.1047, 0.5535], ["O", 0.5974, 0.0922, 0.5851], ["O", 0.5217, 0.4113, 0.766], ["O", 0.9228, 0.6423, 0.5757], ["Hf", 0.1413, 0.111, 0.7487], ["Hf", 0.8196, 0.7624, 0.406], ["O", 0.1506, 0.5326, 0.7914], ["Hf", 0.8218, 0.0202, 0.4496], ["Hf", 0.9814, 0.7885, 0.6295], ["O", 0.28, 0.6674, 0.6945], ["Hf", 0.2745, 0.8519, 0.4602], ["Hf", 0.173, 0.482, 0.6303], ["O", 0.9528, 0.3547, 0.3732], ["O", 0.9993, 0.0205, 0.8053], ["Hf", 0.604, 0.1962, 0.6551], ["O", 0.4726, 0.6448, 0.4836], ["O", 0.1287, 0.8759, 0.4473], ["O", 0.9686, 0.8771, 0.3489], ["O", 0.1035, 0.295, 0.618], ["Hf", 0.4614, 0.1935, 0.5241], ["O", 0.1569, 0.195, 0.3852], ["Hf", 0.9294, 0.5129, 0.3833], ["O", 0.6935, 0.3662, 0.8031], ["O", 0.2107, 0.7243, 0.5248], ["O", 0.2225, 0.4859, 0.3316], ["O", 0.4139, 0.8409, 0.6011], ["O", 0.3342, 0.5819, 0.591], ["O", 0.3725, 0.3258, 0.6532], ["O", 0.8393, 0.6174, 0.3828], ["O", 0.6033, 0.7839, 0.595], ["O", 0.1484, 0.7352, 0.7608], ["Lu", 0.6446, 0.4756, 0.4219], ["O", 0.7585, 0.0629, 0.2705], ["O", 0.0042, 0.562, 0.4554], ["Hf", 0.1267, 0.0159, 0.3925], ["Hf", 0.3095, 0.7016, 0.7782], ["Hf", 0.2625, 0.6688, 0.3427], ["O", 0.5949, 0.13, 0.3458], ["O", 0.1353, 0.0878, 0.669], ["O", 0.2185, 0.1053, 0.4679], ["Hf", 0.4931, 0.2416, 0.7901], ["O", 0.3933, 0.0219, 0.6642], ["O", 0.4231, 0.5037, 0.2566], ["O", 0.2287, 0.0062, 0.3351], ["O", 0.233, 0.7357, 0.8574], ["O", 0.8975, 0.8466, 0.568], ["O", 0.3443, 0.8374, 0.3045], ["Hf", 0.7159, 0.7312, 0.5489], ["Hf", 0.4507, 0.7206, 0.6439], ["O", 0.7205, 0.2293, 0.8929], ["O", 0.919, 0.5206, 0.772], ["O", 0.9476, 0.937, 0.4487], ["O", 0.9896, 0.2177, 0.3098], ["O", 0.6252, 0.6372, 0.3874], ["Hf", 0.3028, 0.923, 0.5967], ["O", 0.4613, 0.1722, 0.2797], ["O", 0.6082, 0.207, 0.4794], ["Hf", 0.0421, 0.6488, 0.8333], ["O", 0.1567, 0.82, 0.6621], ["O", 0.6605, 0.3886, 0.681], ["Hf", 0.76, 0.4788, 0.6058], ["O", 0.4506, 0.6853, 0.3544], ["O", 0.7013, 0.1039, 0.6842], ["O", 0.5714, 0.4325, 0.3352], ["O", 0.0823, 0.6198, 0.3391], ["O", 0.7868, 0.3078, 0.6286], ["Hf", 0.7416, 0.5029, 0.7452], ["O", 0.2447, 0.4469, 0.701], ["Hf", 0.0221, 0.5748, 0.5365], ["O", 0.7178, 0.0844, 0.4936], ["O", 0.756, 0.0953, 0.392], ["Lu", 0.5792, 0.9207, 0.5438], ["Hf", 0.4688, 0.5273, 0.3358], ["Hf", 0.5562, 0.7576, 0.4222], ["O", 0.3187, 0.1194, 0.5799], ["O", 0.471, 0.1879, 0.8664], ["O", 0.7272, 0.3715, 0.3882], ["Hf", 0.0628, 0.2729, 0.5278], ["Hf", 0.6197, 0.3024, 0.3149], ["Hf", 0.581, 0.0029, 0.7448], ["O", 0.2797, 0.7026, 0.4237], ["O", 0.5173, 0.8926, 0.4535], ["O", 0.678, 0.5775, 0.5921], ["O", 0.3186, 0.1218, 0.7584], ["Hf", 0.3915, 0.4216, 0.7173], ["O", 0.5054, 0.6055, 0.6954], ["Hf", 0.1047, 0.3613, 0.7598], ["O", 0.7086, 0.8692, 0.4994], ["O", 0.7754, 0.3241, 0.2819], ["Hf", 0.8365, 0.3527, 0.8388], ["O", 0.8875, 0.5967, 0.678], ["O", 0.5561, 0.8374, 0.7118], ["Hf", 0.5929, 0.0754, 0.4267], ["O", 0.1838, 0.3972, 0.4534], ["O", 0.4, 0.998, 0.4069], ["Hf", 0.2246, 0.2068, 0.6082], ["O", 0.0773, 0.5771, 0.6224], ["O", 0.9465, 0.5004, 0.8817], ["O", 0.8903, 0.2098, 0.5662], ["O", 0.126, 0.8851, 0.5694], ["O", 0.2568, 0.3199, 0.5344], ["O", 0.3708, 0.4124, 0.3922], ["O", 0.5567, 0.1575, 0.7393], ["O", 0.8676, 0.0693, 0.8867], ["Hf", 0.2896, 0.2949, 0.4543], ["Lu", 0.8988, 0.221, 0.6559], ["Hf", 0.9125, 0.8357, 0.7743], ["O", 0.6933, 0.0549, 0.8054], ["O", 0.0181, 0.408, 0.6966], ["Hf", 0.8119, 0.2037, 0.323], ["Lu", 0.2824, 0.5827, 0.4981], ["Hf", 0.262, 0.9325, 0.729], ["O", 0.9514, 0.739, 0.8312], ["O", 0.9883, 0.1732, 0.732], ["O", 0.9059, 0.8275, 0.6921], ["O", 0.9797, 0.1826, 0.4581], ["Hf", 0.745, 0.2359, 0.5437], ["O", 0.4543, 0.6793, 0.8024], ["O", 0.7477, 0.6634, 0.4775], ["Hf", 0.3899, 0.0124, 0.3231], ["Hf", 0.6057, 0.7271, 0.7577], ["O", 0.2351, 0.2991, 0.7731], ["Hf", 0.0622, 0.963, 0.5163], ["O", 0.4675, 0.3249, 0.4726], ["O", 0.7397, 0.8743, 0.3926], ["O", 0.3908, 0.8978, 0.7682], ["O", 0.5935, 0.2986, 0.58], ["O", 0.7302, 0.656, 0.7651], ["O", 0.9409, 0.2808, 0.8112], ["Hf", 0.8676, 0.0786, 0.8056], ["Hf", 0.0498, 0.5957, 0.7033], ["O", 0.7684, 0.8849, 0.78], ["O", 0.3814, 0.9874, 0.5183], ["H", 0.6955, 0.9773, 0.2771], ["H", 0.3414, 0.4899, 0.2466], ["H", 0.9907, 0.1525, 0.2882], ["H", 0.9926, 0.8381, 0.3205], ["H", 0.9257, 0.0502, 0.9048], ["H", 0.5439, 0.1986, 0.8867], ["H", 0.2725, 0.7507, 0.8932], ["H", 0.7179, 0.1503, 0.8987]]}, "structure_after_r2scan": {"lattice_angstrom": [[12.271, 0.0, 0.0], [-6.135, 10.627, 0.0], [0.0, 0.0, 24.2]], "sites_fractional": [["Mo", 0.221, 0.6408, 0.0756], ["Te", 0.8882, 0.3065, 0.0011], ["Te", 0.8867, 0.3052, 0.1509], ["Mo", 0.3849, 0.9703, 0.077], ["Te", 0.0535, 0.6414, 0.0024], ["Te", 0.0535, 0.64, 0.1499], ["Mo", 0.2236, 0.1402, 0.0765], ["Te", 0.8881, 0.8058, 0.0001], ["Te", 0.8859, 0.806, 0.1499], ["Mo", 0.3867, 0.4712, 0.0755], ["Te", 0.0563, 0.1402, 0.0027], ["Te", 0.0524, 0.138, 0.1492], ["Mo", 0.5514, 0.8043, 0.0743], ["Te", 0.2198, 0.473, 0.0013], ["Te", 0.2188, 0.4725, 0.1487], ["Mo", 0.5528, 0.3068, 0.0764], ["Te", 0.2215, 0.9738, 0.0017], ["Te", 0.2207, 0.9733, 0.1517], ["Mo", 0.7223, 0.6394, 0.0747], ["Te", 0.3878, 0.3056, 0.0009], ["Te", 0.3876, 0.3071, 0.1513], ["Mo", 0.8855, 0.9701, 0.0745], ["Te", 0.5534, 0.6374, 0.0006], ["Te", 0.5551, 0.6397, 0.1487], ["Mo", 0.7224, 0.1396, 0.0757], ["Te", 0.3852, 0.8066, 0.0009], ["Te", 0.3876, 0.8045, 0.1506], ["Mo", 0.8864, 0.4712, 0.0758], ["Te", 0.5514, 0.1376, 0.0037], ["Te", 0.5553, 0.139, 0.1502], ["Mo", 0.0541, 0.8088, 0.0762], ["Te", 0.72, 0.4705, 0.0008], ["Te", 0.7205, 0.4733, 0.1503], ["Mo", 0.0523, 0.3065, 0.0757], ["Te", 0.7181, 0.9719, 0.0005], ["Te", 0.7186, 0.9686, 0.1482], ["Hf", 0.0884, 0.3385, 0.3825], ["O", 0.098, 0.4677, 0.5436], ["O", 0.096, 0.9299, 0.7543], ["O", 0.8289, 0.4332, 0.5392], ["O", 0.0542, 0.1121, 0.5529], ["O", 0.592, 0.0987, 0.5861], ["O", 0.5109, 0.4134, 0.7666], ["O", 0.918, 0.6509, 0.5764], ["Hf", 0.1339, 0.1153, 0.7482], ["Hf", 0.813, 0.7738, 0.3998], ["O", 0.1407, 0.5378, 0.7919], ["Hf", 0.8183, 0.0338, 0.449], ["Hf", 0.9709, 0.7974, 0.629], ["O", 0.2737, 0.6735, 0.6942], ["Hf", 0.2667, 0.8635, 0.4599], ["Hf", 0.1668, 0.4908, 0.6316], ["O", 0.9361, 0.3623, 0.377], ["O", 0.9916, 0.0262, 0.8037], ["Hf", 0.601, 0.2035, 0.6564], ["O", 0.4798, 0.6708, 0.4897], ["O", 0.1218, 0.8884, 0.4472], ["O", 0.9639, 0.9075, 0.3457], ["O", 0.0979, 0.3032, 0.6188], ["Hf", 0.4564, 0.1969, 0.5276], ["O", 0.1688, 0.2213, 0.3858], ["Hf", 0.9136, 0.5228, 0.3832], ["O", 0.6841, 0.3677, 0.8013], ["O", 0.2043, 0.7398, 0.528], ["O", 0.2283, 0.4881, 0.3444], ["O", 0.4081, 0.8447, 0.6003], ["O", 0.3292, 0.5883, 0.5923], ["O", 0.3603, 0.3301, 0.6551], ["O", 0.8446, 0.6421, 0.3743], ["O", 0.5995, 0.7928, 0.5955], ["O", 0.1409, 0.7399, 0.761], ["Lu", 0.6103, 0.4858, 0.4215], ["O", 0.7353, 0.0828, 0.2692], ["O", 0.9899, 0.5758, 0.4557], ["Hf", 0.1224, 0.0337, 0.3933], ["Hf", 0.3015, 0.7051, 0.7789], ["Hf", 0.2539, 0.674, 0.3459], ["O", 0.5905, 0.1513, 0.3494], ["O", 0.1234, 0.0897, 0.6683], ["O", 0.2081, 0.1157, 0.4694], ["Hf", 0.4839, 0.245, 0.7913], ["O", 0.3807, 0.0171, 0.6643], ["O", 0.3959, 0.5048, 0.2595], ["O", 0.2278, 0.0226, 0.3386], ["O", 0.2266, 0.7369, 0.8573], ["O", 0.8853, 0.8491, 0.5656], ["O", 0.3307, 0.8447, 0.3104], ["Hf", 0.7023, 0.7365, 0.5457], ["Hf", 0.4471, 0.7282, 0.6442], ["O", 0.7041, 0.2312, 0.8908], ["O", 0.9111, 0.5252, 0.7717], ["O", 0.9414, 0.9496, 0.4468], ["O", 0.976, 0.2201, 0.3166], ["O", 0.6222, 0.6572, 0.3782], ["Hf", 0.2894, 0.9191, 0.5965], ["O", 0.4577, 0.1794, 0.2787], ["O", 0.6041, 0.2151, 0.4819], ["Hf", 0.0346, 0.6511, 0.8342], ["O", 0.1422, 0.8182, 0.6623], ["O", 0.6536, 0.3945, 0.6814], ["Hf", 0.7547, 0.4867, 0.6066], ["O", 0.4415, 0.6997, 0.3571], ["O", 0.6957, 0.1091, 0.6856], ["O", 0.5449, 0.4372, 0.3332], ["O", 0.0734, 0.615, 0.3406], ["O", 0.7825, 0.3143, 0.6306], ["Hf", 0.7341, 0.5076, 0.7458], ["O", 0.2367, 0.4543, 0.7023], ["Hf", 0.0153, 0.5837, 0.5366], ["O", 0.7143, 0.0947, 0.4942], ["O", 0.7499, 0.1079, 0.3925], ["Lu", 0.5717, 0.9264, 0.5428], ["Hf", 0.4435, 0.5346, 0.3375], ["Hf", 0.5559, 0.7702, 0.422], ["O", 0.3133, 0.1263, 0.5823], ["O", 0.4692, 0.1925, 0.8673], ["O", 0.7086, 0.3934, 0.3909], ["Hf", 0.0596, 0.2841, 0.5288], ["Hf", 0.6089, 0.3191, 0.3155], ["Hf", 0.5717, 0.0074, 0.7453], ["O", 0.268, 0.71, 0.4267], ["O", 0.5139, 0.903, 0.4522], ["O", 0.673, 0.5838, 0.5883], ["O", 0.3095, 0.1232, 0.7588], ["Hf", 0.3823, 0.4276, 0.7187], ["O", 0.4987, 0.6108, 0.6953], ["Hf", 0.0961, 0.3674, 0.7605], ["O", 0.7092, 0.8851, 0.4998], ["O", 0.7718, 0.3482, 0.2869], ["Hf", 0.8257, 0.3561, 0.839], ["O", 0.8771, 0.6027, 0.6782], ["O", 0.5506, 0.8433, 0.7124], ["Hf", 0.5884, 0.0872, 0.4278], ["O", 0.1856, 0.4111, 0.4569], ["O", 0.3951, 0.0103, 0.4092], ["Hf", 0.2167, 0.2102, 0.6087], ["O", 0.068, 0.5818, 0.6226], ["O", 0.9345, 0.5031, 0.8816], ["O", 0.8869, 0.2186, 0.566], ["O", 0.1171, 0.8976, 0.5707], ["O", 0.2509, 0.3265, 0.537], ["O", 0.4088, 0.4545, 0.4113], ["O", 0.5465, 0.1613, 0.7392], ["O", 0.8721, 0.0873, 0.8851], ["Hf", 0.2891, 0.3091, 0.4573], ["Lu", 0.8939, 0.2272, 0.6565], ["Hf", 0.9041, 0.84, 0.7744], ["O", 0.6823, 0.0534, 0.8059], ["O", 0.0119, 0.4156, 0.6967], ["Hf", 0.7993, 0.2169, 0.3233], ["Lu", 0.2834, 0.5972, 0.5008], ["Hf", 0.2523, 0.9341, 0.7291], ["O", 0.9448, 0.742, 0.8299], ["O", 0.9811, 0.1797, 0.7315], ["O", 0.8924, 0.8319, 0.6921], ["O", 0.9794, 0.2016, 0.4552], ["Hf", 0.7391, 0.243, 0.545], ["O", 0.4444, 0.6789, 0.8015], ["O", 0.7315, 0.674, 0.4714], ["Hf", 0.3859, 0.0244, 0.3245], ["Hf", 0.5983, 0.7314, 0.7583], ["O", 0.226, 0.3038, 0.7734], ["Hf", 0.0504, 0.969, 0.5156], ["O", 0.4596, 0.3249, 0.4775], ["O", 0.7338, 0.891, 0.3925], ["O", 0.3824, 0.9007, 0.7687], ["O", 0.5906, 0.3046, 0.5821], ["O", 0.7208, 0.6591, 0.7658], ["O", 0.9296, 0.2859, 0.8096], ["Hf", 0.8601, 0.0842, 0.8048], ["Hf", 0.0405, 0.6037, 0.703], ["O", 0.7605, 0.8883, 0.7817], ["O", 0.3744, 0.9924, 0.5199], ["H", 0.7208, 0.9992, 0.264], ["H", 0.3137, 0.4608, 0.2429], ["H", 0.9842, 0.1601, 0.294], ["H", 0.9871, 0.8755, 0.3142], ["H", 0.9415, 0.0917, 0.9055], ["H", 0.5435, 0.2018, 0.8867], ["H", 0.2709, 0.7663, 0.8919], ["H", 0.7009, 0.1523, 0.8973]]}, "definitions": "The barrier for holes is the channel's valence edge less the insulator's, and that for electrons is the insulator's conduction edge less the channel's. By our own rule, the glass's valence edge passes over one filled level for every 20 anions, which in oxides usually puts it 0.2 to 0.7 eV under the highest, and with nitrogen can put it further. Its conduction edge passes over up to as many empty levels that are spread over fewer than ten atoms.", "run_times": ["r²SCAN and HSE06 on the channel in our DFT code, 2 runs (3 to 12 atoms): 17 to 235 s each on 16 vCPUs (AMD EPYC, Intel Xeon).", "melt, quench and vibrations of the glass with PET-MAD, 6 runs (106 atoms): 2,102 to 2,278 s each on 4 vCPUs (AMD EPYC).", "r²SCAN relaxation of the glass in our DFT code, 6 runs (106 atoms): 373 to 878 s each on 16 vCPUs (AMD EPYC, Intel Xeon).", "levels of the glass in our DFT code, once with HSE06 and twice with dielectric-dependent PBE0, 6 runs (106 atoms): 499 to 894 s each on 16 vCPUs (AMD EPYC, Intel Xeon).", "melt and quench of the film with PET-MAD, 16 runs (145 atoms): 1,358 to 2,782 s each on 4 vCPUs (AMD EPYC, Intel Xeon).", "relaxation of the sheet on the film with PET-MAD and D3, 16 runs (181 atoms): 408 to 820 s each on 4 vCPUs (AMD EPYC, Intel Xeon).", "r²SCAN+rVV10 relaxation of the stack in our DFT code, 16 runs (181 atoms): 124 to 483 s each on 16 vCPUs (AMD EPYC, Intel Xeon)."]}